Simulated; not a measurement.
{"formula": "MgTi2O5", "space_group": "P2_1", "property": "infrared spectrum", "method": {"name": "r²SCAN, from the harmonic vibrations at Γ and the Born charges", "program": "dft", "known_error": "In our tests of r²SCAN on 200 measured infrared and Raman lines of 41 crystals, half of the frequencies were within 1.6% and nine in ten within 7%, soft ones worst, but no intensity was compared with a measurement."}, "notes": ["By symmetry, the optical modes are 71A + 70B, seen in both Raman and infrared spectra.", "Only a few kinds of bond are examined in naming a mode's motion, so it may also stretch others.", "The lines are at their harmonic, transverse frequencies. Stability away from Γ wasn't calculated. Intensities are areas, averaged over directions and for a mole of the formula as it's written. A relative one has the largest as 100. Brackets give the direction of the field that is absorbed. Only the main shares of the kinetic energy are given.", "The remaining notes are on the crystal's structure and ground state.", "In a wide-gap oxide of Ti, V, Nb, Ta, Mo or W, the gap in r²SCAN is typically 0 to 15% below the measured edge of absorption, by our tests."], "caution": "Some of these results are doubtful; see the notes after them.", "structure": {"cell": {"a": 5.215, "b": 9.976, "c": 10.534, "beta": 96.55}, "sites": [["Mg", "2a", 0.0117, 0.0009, 0.3967], ["Mg", "2a", 0.2316, 0.817, 0.9525], ["Mg", "2a", 0.3398, 1, 0.7331], ["Ti", "2a", 0.1024, 0.3174, 0.3765], ["Ti", "2a", 0.1094, 0.6823, 0.3776], ["Ti", "2a", 0.2237, 0.1882, 0.9571], ["Ti", "2a", 0.3194, 0.4984, 0.9359], ["Ti", "2a", 0.4449, 0.3125, 0.711], ["Ti", "2a", 0.4452, 0.6927, 0.7101], ["O", "2a", 0.0289, 0.0034, 0.5911], ["O", "2a", 0.0713, 0.6267, 0.9827], ["O", "2a", 0.0979, 0.3662, 0.9835], ["O", "2a", 0.1387, 0.1807, 0.7741], ["O", "2a", 0.1482, 0.8183, 0.7633], ["O", "2a", 0.1795, 0.3147, 0.5664], ["O", "2a", 0.1919, 0.6857, 0.5622], ["O", "2a", 0.2603, 0.1397, 0.3515], ["O", "2a", 0.2624, 0.8644, 0.3486], ["O", "2a", 0.2878, 0.5032, 0.7497], ["O", "2a", 0.4044, 0.3659, 0.3159], ["O", "2a", 0.4051, 0.0079, 0.9306], ["O", "2a", 0.4137, 0.6377, 0.3186], ["O", "2a", 0.4787, 0.1816, 0.1059], ["O", "2a", 0.4902, 0.8202, 0.1088]], "relaxed_in": "r²SCAN", "starting_structure": "a calculated one from the Materials Project"}, "values": {"infrared_active_lines": 141, "strongest_line_cm-1": 464, "its_intensity_km_per_mol": 708, "total_intensity_km_per_mol": 11467, "highest_polar_longitudinal_frequency_cm-1": 897, "lines": [{"frequency_cm-1": 109, "symmetry": "A (∥ b)", "relative_intensity": 0, "raman_active": true, "kinetic_energy": "Ti 47%, O 42%"}, {"frequency_cm-1": 116, "symmetry": "B (⊥ b)", "relative_intensity": 0, "raman_active": true, "kinetic_energy": "Ti 46%, O 43%"}, {"frequency_cm-1": 121, "symmetry": "A (∥ b)", "relative_intensity": 0, "raman_active": true, "kinetic_energy": "Ti 63%, O 29%"}, {"frequency_cm-1": 125, "symmetry": "B (⊥ b)", "relative_intensity": 0, "raman_active": true, "kinetic_energy": "Ti 61%, O 27%"}, {"frequency_cm-1": 126, "symmetry": "A (∥ b)", "relative_intensity": 2, "raman_active": true, "kinetic_energy": "Ti 59%, O 39%"}, {"frequency_cm-1": 128, "symmetry": "A (∥ b)", "relative_intensity": 0, "raman_active": true, "kinetic_energy": "Ti 66%, O 28%"}, {"frequency_cm-1": 134, "symmetry": "A (∥ b)", "relative_intensity": 2, "raman_active": true, "kinetic_energy": "Ti 49%, O 47%"}, {"frequency_cm-1": 136, "symmetry": "B (⊥ b)", "relative_intensity": 1, "raman_active": true, "kinetic_energy": "O 61%, Ti 29%"}, {"frequency_cm-1": 150, "symmetry": "B (⊥ b)", "relative_intensity": 0, "raman_active": true, "kinetic_energy": "O 55%, Ti 44%"}, {"frequency_cm-1": 150, "symmetry": "A (∥ b)", "relative_intensity": 2, "raman_active": true, "kinetic_energy": "O 75%, Ti 23%"}, {"frequency_cm-1": 157, "symmetry": "A (∥ b)", "relative_intensity": 2, "raman_active": true, "kinetic_energy": "Ti 61%, O 32%"}, {"frequency_cm-1": 164, "symmetry": "B (⊥ b)", "relative_intensity": 0, "raman_active": true, "kinetic_energy": "O 77%, Ti 21%"}, {"frequency_cm-1": 165, "symmetry": "A (∥ b)", "relative_intensity": 0, "raman_active": true, "kinetic_energy": "Ti 49%, O 37%"}, {"frequency_cm-1": 175, "symmetry": "A (∥ b)", "relative_intensity": 0, "raman_active": true, "kinetic_energy": "Ti 60%, O 36%"}, {"frequency_cm-1": 177, "symmetry": "B (⊥ b)", "relative_intensity": 1, "raman_active": true, "kinetic_energy": "O 59%, Ti 39%"}, {"frequency_cm-1": 181, "symmetry": "B (⊥ b)", "relative_intensity": 4, "raman_active": true, "kinetic_energy": "Ti 73%, O 24%"}, {"frequency_cm-1": 183, "symmetry": "A (∥ b)", "relative_intensity": 0, "raman_active": true, "kinetic_energy": "O 74%, Ti 18%"}, {"frequency_cm-1": 188, "symmetry": "B (⊥ b)", "relative_intensity": 5, "raman_active": true, "kinetic_energy": "O 69%, Ti 28%"}, {"frequency_cm-1": 194, "symmetry": "B (⊥ b)", "relative_intensity": 2, "raman_active": true, "kinetic_energy": "O 55%, Ti 43%"}, {"frequency_cm-1": 195, "symmetry": "A (∥ b)", "relative_intensity": 1, "raman_active": true, "kinetic_energy": "O 61%, Ti 29%"}, {"frequency_cm-1": 200, "symmetry": "B (⊥ b)", "relative_intensity": 7, "raman_active": true, "kinetic_energy": "Ti 66%, O 28%"}, {"frequency_cm-1": 202, "symmetry": "B (⊥ b)", "relative_intensity": 1, "raman_active": true, "kinetic_energy": "Ti 59%, O 39%"}, {"frequency_cm-1": 207, "symmetry": "A (∥ b)", "relative_intensity": 0, "raman_active": true, "kinetic_energy": "O 56%, Ti 27%, Mg 16%"}, {"frequency_cm-1": 209, "symmetry": "B (⊥ b)", "relative_intensity": 11, "raman_active": true, "kinetic_energy": "Ti 55%, O 41%"}, {"frequency_cm-1": 210, "symmetry": "A (∥ b)", "relative_intensity": 0, "raman_active": true, "kinetic_energy": "O 59%, Ti 24%, Mg 18%"}, {"frequency_cm-1": 214, "symmetry": "A (∥ b)", "relative_intensity": 1, "raman_active": true, "kinetic_energy": "O 48%, Ti 34%, Mg 19%"}, {"frequency_cm-1": 216, "symmetry": "B (⊥ b)", "relative_intensity": 7, "raman_active": true, "kinetic_energy": "Ti 44%, O 31%, Mg 25%"}, {"frequency_cm-1": 222, "symmetry": "A (∥ b)", "relative_intensity": 39, "raman_active": true, "kinetic_energy": "Ti 53%, O 27%, Mg 21%"}, {"frequency_cm-1": 226, "symmetry": "A (∥ b)", "relative_intensity": 0, "raman_active": true, "kinetic_energy": "O 54%, Ti 29%, Mg 17%"}, {"frequency_cm-1": 227, "symmetry": "B (⊥ b)", "relative_intensity": 15, "raman_active": true, "kinetic_energy": "Ti 39%, O 36%, Mg 25%"}, {"frequency_cm-1": 232, "symmetry": "B (⊥ b)", "relative_intensity": 6, "raman_active": true, "kinetic_energy": "Ti 48%, O 29%, Mg 23%"}, {"frequency_cm-1": 240, "symmetry": "B (⊥ b)", "relative_intensity": 8, "raman_active": true, "kinetic_energy": "O 39%, Mg 36%, Ti 24%"}, {"frequency_cm-1": 247, "symmetry": "B (⊥ b)", "relative_intensity": 22, "raman_active": true, "kinetic_energy": "O 55%, Ti 26%, Mg 19%"}, {"frequency_cm-1": 247, "symmetry": "A (∥ b)", "relative_intensity": 0, "raman_active": true, "kinetic_energy": "O 40%, Ti 35%, Mg 25%"}, {"frequency_cm-1": 253, "symmetry": "A (∥ b)", "relative_intensity": 36, "raman_active": true, "kinetic_energy": "O 47%, Ti 31%, Mg 21%"}, {"frequency_cm-1": 259, "symmetry": "A (∥ b)", "relative_intensity": 66, "raman_active": true, "kinetic_energy": "O 54%, Ti 32%"}, {"frequency_cm-1": 263, "symmetry": "A (∥ b)", "relative_intensity": 1, "raman_active": true, "kinetic_energy": "O 61%, Ti 28%"}, {"frequency_cm-1": 263, "symmetry": "A (∥ b)", "relative_intensity": 4, "raman_active": true, "kinetic_energy": "Ti 51%, O 35%"}, {"frequency_cm-1": 265, "symmetry": "B (⊥ b)", "relative_intensity": 16, "raman_active": true, "kinetic_energy": "O 54%, Mg 29%, Ti 16%"}, {"frequency_cm-1": 272, "symmetry": "B (⊥ b)", "relative_intensity": 17, "raman_active": true, "kinetic_energy": "O 60%, Ti 33%"}, {"frequency_cm-1": 275, "symmetry": "A (∥ b)", "relative_intensity": 92, "raman_active": true, "kinetic_energy": "O 56%, Ti 27%, Mg 17%"}, {"frequency_cm-1": 280, "symmetry": "A (∥ b)", "relative_intensity": 8, "raman_active": true, "kinetic_energy": "O 67%, Ti 23%", "motion": "stretches Ti–O"}, {"frequency_cm-1": 284, "symmetry": "B (⊥ b)", "relative_intensity": 50, "raman_active": true, "kinetic_energy": "O 69%, Mg 15%, Ti 15%"}, {"frequency_cm-1": 287, "symmetry": "B (⊥ b)", "relative_intensity": 22, "raman_active": true, "kinetic_energy": "O 54%, Ti 27%, Mg 19%"}, {"frequency_cm-1": 289, "symmetry": "A (∥ b)", "relative_intensity": 12, "raman_active": true, "kinetic_energy": "O 64%, Ti 22%"}, {"frequency_cm-1": 296, "symmetry": "B (⊥ b)", "relative_intensity": 20, "raman_active": true, "kinetic_energy": "O 77%"}, {"frequency_cm-1": 305, "symmetry": "B (⊥ b)", "relative_intensity": 1, "raman_active": true, "kinetic_energy": "O 73%"}, {"frequency_cm-1": 307, "symmetry": "A (∥ b)", "relative_intensity": 24, "raman_active": true, "kinetic_energy": "O 62%, Mg 27%"}, {"frequency_cm-1": 311, "symmetry": "B (⊥ b)", "relative_intensity": 0, "raman_active": true, "kinetic_energy": "O 58%, Mg 26%, Ti 16%"}, {"frequency_cm-1": 316, "symmetry": "B (⊥ b)", "relative_intensity": 61, "raman_active": true, "kinetic_energy": "O 64%, Ti 19%, Mg 16%"}, {"frequency_cm-1": 316, "symmetry": "A (∥ b)", "relative_intensity": 4, "raman_active": true, "kinetic_energy": "O 59%, Ti 24%, Mg 17%"}, {"frequency_cm-1": 318, "symmetry": "A (∥ b)", "relative_intensity": 0, "raman_active": true, "kinetic_energy": "O 74%, Mg 18%"}, {"frequency_cm-1": 320, "symmetry": "B (⊥ b)", "relative_intensity": 4, "raman_active": true, "kinetic_energy": "O 66%, Mg 18%, Ti 16%"}, {"frequency_cm-1": 326, "symmetry": "A (∥ b)", "relative_intensity": 8, "raman_active": true, "kinetic_energy": "O 55%, Mg 26%, Ti 19%"}, {"frequency_cm-1": 327, "symmetry": "B (⊥ b)", "relative_intensity": 21, "raman_active": true, "kinetic_energy": "O 48%, Mg 33%, Ti 19%"}, {"frequency_cm-1": 333, "symmetry": "B (⊥ b)", "relative_intensity": 9, "raman_active": true, "kinetic_energy": "O 47%, Mg 31%, Ti 23%"}, {"frequency_cm-1": 333, "symmetry": "A (∥ b)", "relative_intensity": 6, "raman_active": true, "kinetic_energy": "O 56%, Mg 25%, Ti 19%"}, {"frequency_cm-1": 336, "symmetry": "A (∥ b)", "relative_intensity": 10, "raman_active": true, "kinetic_energy": "O 87%"}, {"frequency_cm-1": 338, "symmetry": "B (⊥ b)", "relative_intensity": 2, "raman_active": true, "kinetic_energy": "O 53%, Ti 27%, Mg 20%"}, {"frequency_cm-1": 339, "symmetry": "B (⊥ b)", "relative_intensity": 11, "raman_active": true, "kinetic_energy": "O 78%, Ti 15%"}, {"frequency_cm-1": 341, "symmetry": "A (∥ b)", "relative_intensity": 0, "raman_active": true, "kinetic_energy": "O 81%"}, {"frequency_cm-1": 346, "symmetry": "A (∥ b)", "relative_intensity": 0, "raman_active": true, "kinetic_energy": "O 43%, Mg 31%, Ti 26%"}, {"frequency_cm-1": 352, "symmetry": "B (⊥ b)", "relative_intensity": 5, "raman_active": true, "kinetic_energy": "O 46%, Mg 32%, Ti 21%"}, {"frequency_cm-1": 357, "symmetry": "A (∥ b)", "relative_intensity": 0, "raman_active": true, "kinetic_energy": "O 51%, Ti 26%, Mg 23%"}, {"frequency_cm-1": 358, "symmetry": "B (⊥ b)", "relative_intensity": 14, "raman_active": true, "kinetic_energy": "O 57%, Mg 32%"}, {"frequency_cm-1": 360, "symmetry": "A (∥ b)", "relative_intensity": 0, "raman_active": true, "kinetic_energy": "O 52%, Mg 38%"}, {"frequency_cm-1": 361, "symmetry": "B (⊥ b)", "relative_intensity": 21, "raman_active": true, "kinetic_energy": "O 64%, Mg 24%"}, {"frequency_cm-1": 366, "symmetry": "A (∥ b)", "relative_intensity": 8, "raman_active": true, "kinetic_energy": "O 71%, Mg 25%"}, {"frequency_cm-1": 371, "symmetry": "B (⊥ b)", "relative_intensity": 19, "raman_active": true, "kinetic_energy": "O 49%, Mg 38%"}, {"frequency_cm-1": 372, "symmetry": "A (∥ b)", "relative_intensity": 6, "raman_active": true, "kinetic_energy": "O 51%, Mg 37%"}, {"frequency_cm-1": 380, "symmetry": "A (∥ b)", "relative_intensity": 5, "raman_active": true, "kinetic_energy": "Ti 38%, Mg 34%, O 28%"}, {"frequency_cm-1": 386, "symmetry": "B (⊥ b)", "relative_intensity": 16, "raman_active": true, "kinetic_energy": "O 43%, Ti 37%, Mg 20%"}, {"frequency_cm-1": 388, "symmetry": "A (∥ b)", "relative_intensity": 0, "raman_active": true, "kinetic_energy": "Mg 48%, O 30%, Ti 22%"}, {"frequency_cm-1": 391, "symmetry": "A (∥ b)", "relative_intensity": 0, "raman_active": true, "kinetic_energy": "O 56%, Mg 24%, Ti 20%"}, {"frequency_cm-1": 391, "symmetry": "B (⊥ b)", "relative_intensity": 3, "raman_active": true, "kinetic_energy": "O 56%, Ti 31%"}, {"frequency_cm-1": 394, "symmetry": "A (∥ b)", "relative_intensity": 0, "raman_active": true, "kinetic_energy": "O 45%, Ti 33%, Mg 22%"}, {"frequency_cm-1": 396, "symmetry": "B (⊥ b)", "relative_intensity": 17, "raman_active": true, "kinetic_energy": "O 41%, Mg 32%, Ti 26%"}, {"frequency_cm-1": 404, "symmetry": "B (⊥ b)", "relative_intensity": 3, "raman_active": true, "kinetic_energy": "O 54%, Mg 31%"}, {"frequency_cm-1": 406, "symmetry": "B (⊥ b)", "relative_intensity": 34, "raman_active": true, "kinetic_energy": "O 57%, Mg 26%, Ti 17%"}, {"frequency_cm-1": 411, "symmetry": "A (∥ b)", "relative_intensity": 0, "raman_active": true, "kinetic_energy": "O 49%, Ti 31%, Mg 20%"}, {"frequency_cm-1": 413, "symmetry": "B (⊥ b)", "relative_intensity": 1, "raman_active": true, "kinetic_energy": "Mg 48%, O 29%, Ti 23%"}, {"frequency_cm-1": 414, "symmetry": "A (∥ b)", "relative_intensity": 0, "raman_active": true, "kinetic_energy": "O 68%, Ti 18%"}, {"frequency_cm-1": 419, "symmetry": "A (∥ b)", "relative_intensity": 2, "raman_active": true, "kinetic_energy": "O 64%, Ti 19%, Mg 17%"}, {"frequency_cm-1": 426, "symmetry": "B (⊥ b)", "relative_intensity": 19, "raman_active": true, "kinetic_energy": "O 78%"}, {"frequency_cm-1": 426, "symmetry": "B (⊥ b)", "relative_intensity": 12, "raman_active": true, "kinetic_energy": "O 47%, Mg 27%, Ti 26%"}, {"frequency_cm-1": 429, "symmetry": "A (∥ b)", "relative_intensity": 0, "raman_active": true, "kinetic_energy": "O 65%, Ti 22%"}, {"frequency_cm-1": 438, "symmetry": "B (⊥ b)", "relative_intensity": 5, "raman_active": true, "kinetic_energy": "O 63%, Ti 23%"}, {"frequency_cm-1": 440, "symmetry": "B (⊥ b)", "relative_intensity": 85, "raman_active": true, "kinetic_energy": "O 70%, Ti 28%"}, {"frequency_cm-1": 441, "symmetry": "A (∥ b)", "relative_intensity": 0, "raman_active": true, "kinetic_energy": "Ti 42%, O 40%, Mg 18%"}, {"frequency_cm-1": 446, "symmetry": "A (∥ b)", "relative_intensity": 2, "raman_active": true, "kinetic_energy": "O 75%, Ti 16%"}, {"frequency_cm-1": 447, "symmetry": "B (⊥ b)", "relative_intensity": 23, "raman_active": true, "kinetic_energy": "O 65%, Ti 25%"}, {"frequency_cm-1": 450, "symmetry": "B (⊥ b)", "relative_intensity": 63, "raman_active": true, "kinetic_energy": "O 73%, Ti 23%"}, {"frequency_cm-1": 452, "symmetry": "B (⊥ b)", "relative_intensity": 47, "raman_active": true, "kinetic_energy": "O 47%, Ti 38%, Mg 16%"}, {"frequency_cm-1": 456, "symmetry": "A (∥ b)", "relative_intensity": 0, "raman_active": true, "kinetic_energy": "O 56%, Mg 22%, Ti 21%"}, {"frequency_cm-1": 462, "symmetry": "A (∥ b)", "relative_intensity": 21, "raman_active": true, "kinetic_energy": "O 58%, Ti 22%, Mg 20%"}, {"frequency_cm-1": 464, "symmetry": "B (⊥ b)", "relative_intensity": 100, "raman_active": true, "kinetic_energy": "O 74%, Ti 21%", "motion": "stretches Ti–O"}, {"frequency_cm-1": 472, "symmetry": "A (∥ b)", "relative_intensity": 6, "raman_active": true, "kinetic_energy": "O 56%, Ti 33%"}, {"frequency_cm-1": 480, "symmetry": "B (⊥ b)", "relative_intensity": 25, "raman_active": true, "kinetic_energy": "O 77%, Ti 19%", "motion": "stretches Ti–O"}, {"frequency_cm-1": 482, "symmetry": "A (∥ b)", "relative_intensity": 0, "raman_active": true, "kinetic_energy": "O 78%, Ti 19%", "motion": "stretches Ti–O"}, {"frequency_cm-1": 488, "symmetry": "A (∥ b)", "relative_intensity": 32, "raman_active": true, "kinetic_energy": "O 93%", "motion": "stretches Ti–O"}, {"frequency_cm-1": 488, "symmetry": "B (⊥ b)", "relative_intensity": 10, "raman_active": true, "kinetic_energy": "O 82%, Ti 17%", "motion": "stretches Ti–O"}, {"frequency_cm-1": 492, "symmetry": "A (∥ b)", "relative_intensity": 4, "raman_active": true, "kinetic_energy": "O 85%", "motion": "stretches Ti–O"}, {"frequency_cm-1": 492, "symmetry": "B (⊥ b)", "relative_intensity": 6, "raman_active": true, "kinetic_energy": "O 60%, Ti 39%"}, {"frequency_cm-1": 495, "symmetry": "A (∥ b)", "relative_intensity": 8, "raman_active": true, "kinetic_energy": "O 69%, Ti 26%"}, {"frequency_cm-1": 500, "symmetry": "B (⊥ b)", "relative_intensity": 79, "raman_active": true, "kinetic_energy": "O 80%, Ti 18%", "motion": "stretches Ti–O"}, {"frequency_cm-1": 512, "symmetry": "B (⊥ b)", "relative_intensity": 5, "raman_active": true, "kinetic_energy": "Ti 47%, O 43%"}, {"frequency_cm-1": 513, "symmetry": "A (∥ b)", "relative_intensity": 6, "raman_active": true, "kinetic_energy": "O 55%, Ti 39%"}, {"frequency_cm-1": 521, "symmetry": "B (⊥ b)", "relative_intensity": 1, "raman_active": true, "kinetic_energy": "O 91%", "motion": "stretches Ti–O"}, {"frequency_cm-1": 521, "symmetry": "A (∥ b)", "relative_intensity": 0, "raman_active": true, "kinetic_energy": "O 76%, Ti 22%", "motion": "stretches Ti–O"}, {"frequency_cm-1": 524, "symmetry": "A (∥ b)", "relative_intensity": 3, "raman_active": true, "kinetic_energy": "O 90%", "motion": "stretches Ti–O"}, {"frequency_cm-1": 552, "symmetry": "A (∥ b)", "relative_intensity": 5, "raman_active": true, "kinetic_energy": "O 83%, Ti 16%", "motion": "stretches Ti–O"}, {"frequency_cm-1": 565, "symmetry": "A (∥ b)", "relative_intensity": 0, "raman_active": true, "kinetic_energy": "O 81%, Ti 15%", "motion": "stretches Ti–O"}, {"frequency_cm-1": 565, "symmetry": "B (⊥ b)", "relative_intensity": 32, "raman_active": true, "kinetic_energy": "O 90%", "motion": "stretches Ti–O"}, {"frequency_cm-1": 574, "symmetry": "B (⊥ b)", "relative_intensity": 44, "raman_active": true, "kinetic_energy": "O 93%"}, {"frequency_cm-1": 593, "symmetry": "A (∥ b)", "relative_intensity": 0, "raman_active": true, "kinetic_energy": "O 90%", "motion": "stretches Ti–O"}, {"frequency_cm-1": 602, "symmetry": "A (∥ b)", "relative_intensity": 0, "raman_active": true, "kinetic_energy": "O 85%", "motion": "stretches Ti–O"}, {"frequency_cm-1": 604, "symmetry": "B (⊥ b)", "relative_intensity": 0, "raman_active": true, "kinetic_energy": "O 88%", "motion": "stretches Ti–O"}, {"frequency_cm-1": 616, "symmetry": "B (⊥ b)", "relative_intensity": 16, "raman_active": true, "kinetic_energy": "O 90%", "motion": "stretches Ti–O"}, {"frequency_cm-1": 632, "symmetry": "B (⊥ b)", "relative_intensity": 2, "raman_active": true, "kinetic_energy": "O 89%", "motion": "stretches Ti–O"}, {"frequency_cm-1": 650, "symmetry": "B (⊥ b)", "relative_intensity": 4, "raman_active": true, "kinetic_energy": "O 88%", "motion": "stretches Ti–O"}, {"frequency_cm-1": 654, "symmetry": "A (∥ b)", "relative_intensity": 0, "raman_active": true, "kinetic_energy": "O 87%", "motion": "stretches Ti–O"}, {"frequency_cm-1": 655, "symmetry": "B (⊥ b)", "relative_intensity": 17, "raman_active": true, "kinetic_energy": "O 80%, Ti 18%", "motion": "stretches Ti–O"}, {"frequency_cm-1": 663, "symmetry": "A (∥ b)", "relative_intensity": 0, "raman_active": true, "kinetic_energy": "O 86%", "motion": "stretches Ti–O"}, {"frequency_cm-1": 675, "symmetry": "A (∥ b)", "relative_intensity": 16, "raman_active": true, "kinetic_energy": "O 88%", "motion": "stretches Ti–O"}, {"frequency_cm-1": 689, "symmetry": "B (⊥ b)", "relative_intensity": 0, "raman_active": true, "kinetic_energy": "O 86%", "motion": "stretches Ti–O"}, {"frequency_cm-1": 700, "symmetry": "A (∥ b)", "relative_intensity": 0, "raman_active": true, "kinetic_energy": "O 80%, Ti 17%", "motion": "stretches Ti–O"}, {"frequency_cm-1": 713, "symmetry": "B (⊥ b)", "relative_intensity": 22, "raman_active": true, "kinetic_energy": "O 80%, Ti 19%", "motion": "stretches Ti–O"}, {"frequency_cm-1": 715, "symmetry": "A (∥ b)", "relative_intensity": 0, "raman_active": true, "kinetic_energy": "O 87%", "motion": "stretches Ti–O"}, {"frequency_cm-1": 751, "symmetry": "A (∥ b)", "relative_intensity": 2, "raman_active": true, "kinetic_energy": "O 92%", "motion": "stretches Ti–O"}, {"frequency_cm-1": 751, "symmetry": "B (⊥ b)", "relative_intensity": 2, "raman_active": true, "kinetic_energy": "O 90%", "motion": "stretches Ti–O"}, {"frequency_cm-1": 761, "symmetry": "A (∥ b)", "relative_intensity": 2, "raman_active": true, "kinetic_energy": "O 94%", "motion": "stretches Ti–O"}, {"frequency_cm-1": 763, "symmetry": "B (⊥ b)", "relative_intensity": 5, "raman_active": true, "kinetic_energy": "O 89%", "motion": "stretches Ti–O"}, {"frequency_cm-1": 766, "symmetry": "B (⊥ b)", "relative_intensity": 60, "raman_active": true, "kinetic_energy": "O 87%", "motion": "stretches Ti–O"}, {"frequency_cm-1": 782, "symmetry": "A (∥ b)", "relative_intensity": 0, "raman_active": true, "kinetic_energy": "O 95%", "motion": "stretches Ti–O"}, {"frequency_cm-1": 784, "symmetry": "B (⊥ b)", "relative_intensity": 7, "raman_active": true, "kinetic_energy": "O 90%", "motion": "stretches Ti–O"}, {"frequency_cm-1": 796, "symmetry": "B (⊥ b)", "relative_intensity": 7, "raman_active": true, "kinetic_energy": "O 93%", "motion": "stretches Ti–O"}, {"frequency_cm-1": 800, "symmetry": "A (∥ b)", "relative_intensity": 0, "raman_active": true, "kinetic_energy": "O 92%", "motion": "stretches Ti–O"}, {"frequency_cm-1": 806, "symmetry": "A (∥ b)", "relative_intensity": 0, "raman_active": true, "kinetic_energy": "O 91%", "motion": "stretches Ti–O"}, {"frequency_cm-1": 813, "symmetry": "B (⊥ b)", "relative_intensity": 0, "raman_active": true, "kinetic_energy": "O 86%", "motion": "stretches Ti–O"}, {"frequency_cm-1": 828, "symmetry": "B (⊥ b)", "relative_intensity": 4, "raman_active": true, "kinetic_energy": "O 86%", "motion": "stretches Ti–O"}, {"frequency_cm-1": 834, "symmetry": "A (∥ b)", "relative_intensity": 0, "raman_active": true, "kinetic_energy": "O 82%, Ti 16%", "motion": "stretches Ti–O"}]}, "ground_state": {"method": "r²SCAN", "program": "dft", "energy_above_hull_meV_per_atom": 0, "magnetic_order": "none"}, "notes_on_the_results": {"notes": ["The second strongest line, at 275 cm⁻¹, is 92% as strong as the strongest, so a small error could make them change places.", "The Born charges, as means over directions and each element's atoms, are 2.26 for Mg, 5.17 for Ti and −2.52 for O. A line's dipole needn't follow from the mean Born charges, since their principal values run from 3.45 to 6.69 for Ti and from −6.08 to −0.90 for O."]}, "run_times": {"this_property": ["r²SCAN DFPT Γ-point phonons, permittivity and Born charges with their ground state (48 atoms, 20 k-points, further k-points of its own for the field's response): 8.4 min on 16 vCPUs (Intel Xeon)."]}}